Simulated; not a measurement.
{"series": "MoO2I2* → MoO2I* + I*, on the clean faces of conductors", "what_changes": "the face", "about": "These values are gathered from the members' own records, and the series may have further members that aren't given here. A pair of members is compared in the methods that have both. The methods disagree on it if two put it in opposite orders, each by more than any stated margin, and it's otherwise too close to tell if one is within that margin. Signs are counted likewise. A percentage is null where the mean size is within the margin. Agreement between methods doesn't show that they're right.", "quantities": [{"quantity": "the reaction's energy, in eV", "methods_and_checks": ["Plane-wave PAW DFT. rev-vdW-DF2 made the structures and vibrations, from starts that learned potentials proposed, and r²SCAN+rVV10, optB88-vdW and RPBE are single points on those structures. optB88-vdW is close kin to rev-vdW-DF2, so their agreement shows little, and RPBE has no dispersion, so it binds large fragments too weakly. A star marks what is adsorbed. Each fragment is alone in its cell on a clean face, where a film that grows is crowded and rough. Energies are electronic, with no zero-point energy unless they say so. Against 9 binding energies of H, O and small molecules on Ru, Rh and Ir, derived from measurements, the mean absolute error was 0.33 eV (29% of the mean size) in rev-vdW-DF2, 0.49 (43%) in r²SCAN+rVV10, 0.33 (29%) in optB88-vdW and 0.29 (25%) in RPBE. In rev-vdW-DF2, all of them were too strong. RPBE's error is mostly that of NH₃ and two alkanes, which it binds too weakly or not at all. In rev-vdW-DF2, 7 differences between them of over 0.2 eV (0.61 on average) were 25% off, and 100% had the right sign. So rev-vdW-DF2 missed our pass mark (0.2 eV and 25%, with differences under 50% off and 85% right in sign). Trends between faces are barely tested. No measured case had a halogen, a precursor or a large ligand, or was on Mo or a compound. In all 26 whole reactions that were checked against tabulated enthalpies (of metal halides, carbonyls and RuO₄), all four methods put the way from the gaseous precursor to the film too far uphill, by a mean 1.6 to 1.9 eV a molecule (47% to 57% of the mean size). Their spread doesn't show this error, and how it's shared among the steps is unknown."], "members": [{"member": "Mo(110)", "note": "MoO2I* is 0.47 eV higher in rev-vdW-DF2 in the lowest pose found with no bond past the usual limit.", "rev-vdW-DF2": -0.36, "r²SCAN+rVV10": -0.3, "optB88-vdW": -0.38, "RPBE": -0.38}, {"member": "Mo(111)", "note": "MoO2I2* is 0.21 eV higher in rev-vdW-DF2 in the lowest pose found with no bond past the usual limit. MoO2I* has a pose 0.33 eV lower in rev-vdW-DF2 that counts as broken, though its Mo–I distance is only 3.57 Å, so its energy depends on where a bond is taken to end.", "rev-vdW-DF2": -0.15, "r²SCAN+rVV10": -0.19, "optB88-vdW": -0.16, "RPBE": -0.24}, {"member": "Mo(321)", "rev-vdW-DF2": -0.19, "r²SCAN+rVV10": -0.22, "RPBE": -0.24}, {"member": "Mo₃Si(110)", "rev-vdW-DF2": 0.09, "r²SCAN+rVV10": 0.13, "optB88-vdW": 0.09, "RPBE": -0.23}, {"member": "Mo₅Si₃(110)", "rev-vdW-DF2": -0.78, "r²SCAN+rVV10": -0.82, "optB88-vdW": -0.74, "RPBE": -0.66}, {"member": "hexagonal MoSi₂(10-11)", "note": "I* moves an atom of the slab by 0.85 Å, so it doesn't simply lie on the face as that was cut.", "rev-vdW-DF2": -0.55, "r²SCAN+rVV10": -0.6, "optB88-vdW": -0.57, "RPBE": -0.54}, {"member": "tetragonal MoSi₂(110)", "rev-vdW-DF2": 0.11, "r²SCAN+rVV10": 0.12, "optB88-vdW": 0.07, "RPBE": -0.07}, {"member": "tetragonal MoSi₂(112)", "note": "MoO2I2* moves an atom of the slab by 0.82 Å, so it doesn't simply lie on the face as that was cut. MoO2I* moves distant atoms of the slab by up to 0.41 Å, so its energy may include a change of the face itself.", "rev-vdW-DF2": -1.03, "r²SCAN+rVV10": -1.04, "optB88-vdW": -1.01, "RPBE": -1.47}]}, {"quantity": "the barrier, as the rise from the reactants to the highest of them, the top and the products, in eV", "methods_and_checks": ["Plane-wave PAW DFT. rev-vdW-DF2 made the structures and vibrations, from starts that learned potentials proposed, and r²SCAN+rVV10, optB88-vdW and RPBE are single points on those structures. optB88-vdW is close kin to rev-vdW-DF2, so their agreement shows little, and RPBE has no dispersion, so it binds large fragments too weakly. A star marks what is adsorbed. Each fragment is alone in its cell on a clean face, where a film that grows is crowded and rough. Energies are electronic, with no zero-point energy unless they say so. Against 15 barriers of small molecules on Ru, Rh, Ir and NiAl, derived from measurements (three are those of functionals that match molecular beams, one of them RPBE), the mean absolute error was 0.41 eV (46% of the mean size) in rev-vdW-DF2, 0.50 (55%) in r²SCAN+rVV10, 0.35 (39%) in optB88-vdW and 0.16 (18%) in RPBE. On average rev-vdW-DF2 put the 7 from the gas 0.56 eV (77%) too low, the 5 splittings on the surface 0.29 eV (31%) too low and the 3 recombinations 0.28 eV (22%) too high. In rev-vdW-DF2, 29 differences between them of over 0.2 eV (0.87 on average) were 58% off, and 86% had the right sign. So rev-vdW-DF2 missed our pass mark (0.2 eV and 25%, with differences under 50% off and 85% right in sign). RPBE met it. Trends between faces are barely tested. No measured case had a halogen, a precursor or a large ligand, or was on Mo or a silicide. In all 26 whole reactions that were checked against tabulated enthalpies (of metal halides, carbonyls and RuO₄), all four methods put the way from the gaseous precursor to the film too far uphill, by a mean 1.6 to 1.9 eV a molecule (47% to 57% of the mean size). Their spread doesn't show this error, and how it's shared among the steps is unknown."], "members": [{"member": "Mo(110)", "note": "MoO2I* is 0.47 eV higher in rev-vdW-DF2 in the lowest pose found with no bond past the usual limit. On PET-MAD the molecule broke as it landed in 109 of 112 tries, so it probably also has a faster way to split than this one.", "rev-vdW-DF2": 0.35, "r²SCAN+rVV10": 0.39, "optB88-vdW": 0.29, "RPBE": 0.33}, {"member": "Mo(111)", "note": "MoO2I2* is 0.21 eV higher in rev-vdW-DF2 in the lowest pose found with no bond past the usual limit. MoO2I* has a pose 0.33 eV lower in rev-vdW-DF2 that counts as broken, though its Mo–I distance is only 3.57 Å, so its energy depends on where a bond is taken to end. On PET-MAD the molecule broke as it landed in 108 of 112 tries, so it probably also has a faster way to split than this one.", "rev-vdW-DF2": 0.49, "r²SCAN+rVV10": 0.58, "optB88-vdW": 0.53, "RPBE": 0.5}, {"member": "Mo(321)", "note": "On PET-MAD the molecule broke as it landed in 84 of 112 tries, so it probably also has a faster way to split than this one.", "rev-vdW-DF2": 0.19, "r²SCAN+rVV10": 0.18, "RPBE": 0.15}, {"member": "Mo₃Si(110)", "note": "On PET-MAD the molecule broke as it landed in 32 of 112 tries, so it probably also has a faster way to split than this one.", "rev-vdW-DF2": 0.55, "r²SCAN+rVV10": 0.61, "optB88-vdW": 0.53, "RPBE": 0.32}, {"member": "Mo₅Si₃(110)", "note": "On the lowest proposed path DFT found no saddle, and its start relaxed straight to the products. On PET-MAD the molecule broke as it landed in 66 of 112 tries, so it probably also has a faster way to split than this one.", "r²SCAN+rVV10": 0.17, "optB88-vdW": 0.22, "RPBE": 0.28}, {"member": "hexagonal MoSi₂(10-11)", "note": "I* moves an atom of the slab by 0.85 Å, so it doesn't simply lie on the face as that was cut. On PET-MAD the molecule broke as it landed in 28 of 112 tries, so it probably also has a faster way to split than this one.", "rev-vdW-DF2": 0.05, "r²SCAN+rVV10": 0.03, "optB88-vdW": 0.04, "RPBE": 0.0}, {"member": "tetragonal MoSi₂(110)", "note": "On PET-MAD the molecule broke as it landed in 47 of 112 tries, so it probably also has a faster way to split than this one.", "optB88-vdW": 0.16, "RPBE": 0.11}, {"member": "tetragonal MoSi₂(112)", "note": "MoO2I2* moves an atom of the slab by 0.82 Å, so it doesn't simply lie on the face as that was cut. MoO2I* moves distant atoms of the slab by up to 0.41 Å, so its energy may include a change of the face itself. ", "rev-vdW-DF2": 0.06, "r²SCAN+rVV10": 0.21, "optB88-vdW": 0.1, "RPBE": 0.0}]}]}